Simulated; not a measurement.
{"fragment": "Al(CH3CH(CH2)CH3)(EtCp)", "formula": "AlC11H18", "abbreviations": {"CH3CH(CH2)CH3": "isobutyl, C4H9", "EtCp": "ethylcyclopentadienyl, C7H9"}, "face": "NiAl(100)", "about": "Part of a network of reactions for the thermal atomic layer deposition of NiAl on itself. The slab was cut from the crystal at rev-vdW-DF2's lattice (a = 2.881 Å), and is 8.6 Å thick, with its lowest 57% of atoms held and Al outermost. In rev-vdW-DF2 its surface energy is 26% above that of the lowest face that was tried, (110), at chemical potentials midway between those of the film's equilibria with its two neighbouring solids. In rev-vdW-DF2's tests of this slab with Cl, CO and an adatom, a finer k-mesh than the energies' moved an energy of adsorption by up to 0.02 eV (1.4%), a wider cell (where the site was the same) by 0.007 eV (0.4%), and more held layers by 0.03 eV (1.9%), where the percentages are of those energies' mean size.", "method": "Plane-wave PAW DFT. rev-vdW-DF2 made the structures and vibrations, from starts that learned potentials proposed, and r²SCAN+rVV10, optB88-vdW and RPBE are single points on those structures. optB88-vdW is close kin to rev-vdW-DF2, so their agreement shows little, and RPBE has no dispersion, so it binds large fragments too weakly. A star marks what is adsorbed. Each fragment is alone in its cell on a clean face, where a film that grows is crowded and rough. Energies are electronic, with no zero-point energy unless they say so. The slab is Al72Ni54, with its lowest 72 atoms held, in a cell of 1.49 nm² by 27.5 Å, with a dipole correction. Its k-mesh is 2×2 shifted for structures and 3×3 shifted for energies, which are extrapolated from a Gaussian smearing of 0.2 eV. Each energy had a search for lower electronic states. rev-vdW-DF2's also tested for a magnet, and the other methods have spin only where it found one. Free molecules and solids were relaxed in rev-vdW-DF2 too, in cells and meshes of their own, and each method has one cutoff for them and the slab. Atoms count as bonded within 1.22 times the sum of their covalent radii plus 0.1 Å, and hollows of different stacking aren't told apart. Wavenumbers are with the slab held still, so by the reduced mass the stretch of a bond to one of its atoms is too low, by up to about half where that atom is much the lighter.", "search": "The learned potential PET-MAD relaxed 112 starts, which were made by docking it at random sites. It then tried 96 changes to the lowest. Another learned potential relaxed 144 more starts. DFT relaxed 3 of the proposed structures.", "known_errors": ["Against 9 binding energies of H, O and small molecules on Ru, Rh and Ir, derived from measurements, the mean absolute error was 0.33 eV (29% of the mean size) in rev-vdW-DF2, 0.49 (43%) in r²SCAN+rVV10, 0.33 (29%) in optB88-vdW and 0.29 (25%) in RPBE. In rev-vdW-DF2, all of them were too strong. RPBE's error is mostly that of NH₃ and two alkanes, which it binds too weakly or not at all. In rev-vdW-DF2, 7 differences between them of over 0.2 eV (0.61 on average) were 25% off, and 100% had the right sign. So rev-vdW-DF2 missed our pass mark (0.2 eV and 25%, with differences under 50% off and 85% right in sign). Trends between faces are barely tested. No measured case had a halogen, a precursor or a large ligand, or was on Mo or a compound.", "In all 26 whole reactions that were checked against tabulated enthalpies (of metal halides, carbonyls and RuO₄), all four methods put the way from the gaseous precursor to the film too far uphill, by a mean 1.6 to 1.9 eV a molecule (47% to 57% of the mean size). Their spread doesn't show this error, and how it's shared among the steps is unknown.", "A random 75 early fragments were searched again, about three times as hard and from another seed. In rev-vdW-DF2 that found a state over 0.1 eV lower (3% of a mean formation energy) in 6 of them, by at most 0.8 eV. The larger ones among them had had about 50 to 65 starts on PET-MAD, where later ones have 112."], "first_starts_that_became_something_else_on_PET-MAD": {"Al(EtCp)* + CH3CH(CH2)CH3*": 17}, "formation_energy_eV": {"reaction": "Al(solid) + 11 CH4(g) → Al(CH3CH(CH2)CH3)(EtCp)* + 13 H2(g)", "rev-vdW-DF2": 7.05, "r²SCAN+rVV10": 8.31, "optB88-vdW": 6.75, "RPBE": 10.44, "range": "3.69 eV, 45% of their mean size (1.56 eV without RPBE)", "signs": "agree"}, "in_rev-vdW-DF2": {"bonded": "Al to 2 Al; C to 1 Al (×4)", "bonds_to_the_slab_Å": {"Al1–Al(s)": [2.7, 2.76], "C22–Al(s)": [2.07], "C23–Al(s)": [2.05], "C25–Al(s)": [2.03], "C29–Al(s)": [2.02]}, "own_bonds_Å": {"Al1–C2": 2.0, "C2–C5": 1.54, "C5–C7": 1.53, "C5–C11": 1.53, "C15–C19": 1.53, "C19–C22": 1.54, "C22–C23": 1.57, "C23–C25": 1.56, "Al1–C27": 2.03, "C25–C27": 1.54, "C22–C29": 1.56, "C27–C29": 1.54}, "bader_charge_e": -2.34, "bader_charges_e": {"Al1": 1.6, "C2": -0.66, "C5": 0.08, "C7": 0.02, "C11": 0.02, "C15": 0.02, "C19": 0.06, "C22": -0.57, "C23": -0.62, "C25": -0.6, "C27": -0.62, "C29": -0.61}, "work_function_eV": {"clean": 4.24, "with_it": 4.23}, "largest_move_of_a_slab_atom_Å": 0.15, "structure_Å": "Al1 0.00 0.00 2.30; C2 1.05 -0.92 3.74; H3 0.53 -1.89 3.91; H4 0.95 -0.36 4.69; C5 2.53 -1.17 3.44; H6 2.63 -1.43 2.35; C7 3.37 0.09 3.67; H8 3.34 0.38 4.73; H9 2.98 0.94 3.08; H10 4.42 -0.06 3.39; C11 3.11 -2.36 4.21; H12 3.05 -2.18 5.30; H13 4.17 -2.54 3.95; H14 2.55 -3.28 3.99; C15 -5.38 3.76 3.31; H16 -4.76 4.67 3.28; H17 -5.95 3.78 4.25; H18 -6.11 3.84 2.48; C19 -4.54 2.49 3.19; H20 -3.90 2.40 4.09; H21 -5.22 1.62 3.21; C22 -3.64 2.39 1.95; C23 -2.53 3.49 1.91; H24 -2.65 4.18 2.76; C25 -1.17 2.73 1.97; H26 -0.40 3.31 2.51; C27 -1.47 1.36 2.60; H28 -1.59 1.48 3.71; C29 -2.84 1.05 1.97; H30 -3.40 0.25 2.50; Al(s) 1.42 0.48 0.05; Al(s) -0.57 -1.55 0.09; Al(s) -4.62 2.48 0.13; Al(s) -2.61 4.51 0.13; Al(s) -0.57 2.50 0.04; Al(s) -2.61 0.46 0.04"}, "doubts": ["Some of these results are doubtful; see the notes after them."], "notes_on_the_results": {"doubts": ["It has a ring that lies on the slab, and holds its Al by only one carbon, so it's well on the way to splitting.", "In DFT 1 of its 3 starts didn't stay whole, and the lowest of those became Al(CH3CH(CH2)CH3)* + (EtCp)*, so this minimum may be a high and short-lived one, whose energy is no guide to how strongly the face binds it."]}, "run_times": ["a search for a fragment's poses with the learned potential PET-MAD (156 atoms): 1,631 s on 16 vCPUs (AMD EPYC).", "relaxations with a learned potential, and not DFT (156 atoms): 58 s on one shared H100.", "rev-vdW-DF2 relaxation of a slab, 4 runs (126 to 156 atoms): 69 to 1,317 s each on 16 vCPUs (AMD EPYC, Intel Xeon).", "rev-vdW-DF2 single point on a slab, with a search for lower electronic states, 3 runs (126 to 156 atoms): 41 to 721 s each on 16 vCPUs (AMD EPYC).", "r²SCAN+rVV10 single point on a slab, with a search for lower electronic states, 2 runs (126 to 156 atoms): 289 to 311 s each on 16 vCPUs (AMD EPYC, Intel Xeon).", "optB88-vdW single point on a slab, with a search for lower electronic states, 2 runs (126 to 156 atoms): 90 to 259 s each on 16 vCPUs (AMD EPYC, Intel Xeon).", "RPBE single point on a slab, with a search for lower electronic states, 2 runs (126 to 156 atoms): 61 to 196 s each on 16 vCPUs (AMD EPYC, Intel Xeon).", "rev-vdW-DF2 force constants of an adsorbate by finite differences in the DFT code, 5 runs (156 atoms): 1,030 to 1,787 s each on 16 vCPUs (AMD EPYC, Intel Xeon)."]}